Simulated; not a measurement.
{"material": "amorphous Hf₀.₈La₀.₂O₁.₉ on Si₃Ge", "family": "amorphous insulators on silicon, germanium and other cubic channels", "design": {"channel": "Si3Ge", "host": "Hf", "guest": "La", "share": 0.2, "nitrogen": 0}, "what": "one periodic stack of amorphous Hf₀.₈La₀.₂O₁.₉ and Si₃Ge(001), with two interfaces", "formula": "Hf32La8Ge24O92Si64", "method": "A stack is periodic, with two abrupt interfaces on Si₃Ge(001), and has no native oxide, interlayer, hydrogen or fixed charge. The insulator has just enough extra anions to take the electrons of the faces' cut bonds. The channel is an unstrained, ordered cell of eight atoms, and not a random alloy. The insulator was melted and quenched between the faces by the learned potential PET-MAD, with every mass set to 25 u, under restraints that keep the channel whole, its back bonds free of anions, the anions apart and the film unpolarised. Then r²SCAN relaxed it for up to about eight steps at one k-point, with the channel's inner planes held, and lined up the two sides by the potentials at their atoms. The insulator's edges are medians over 6 cells of the glass alone, which PET-MAD quenched and r²SCAN relaxed. They are from PBE0 with 1/ε∞ of exact exchange, in one snapshot of PET-MAD's zero-point and 300 K vibrations. The channel's edges are HSE06's at r²SCAN's lattice, with the valence edge raised as spin–orbit coupling raises r²SCAN's. The code is our DFT code, but for the channel's lattice and spin–orbit shift and the glass's ε∞, which are VASP's.", "check_against_measurements": {"summary": "This method failed its check, against internal photoemission from one group on 12 channels and photoemission from seven groups on silicon. Between channels, a change in the insulator's conduction edge over the channel's valence edge was 0.68 eV off (root mean square), where 0.5 was allowed and predicting no change gives 0.70. A change of insulator was 0.69 eV off for electrons, against 0.64, and 0.87 for holes, against 0.92. Without silica, both were about twice as far off as predicting no change. Against internal photoemission, the conduction edges of insulators other than silica lay 0.5 eV too low on silicon, on average, and 0.5 eV too high on germanium. Barriers for holes were 0.7 eV too high on average, and Al₂O₃'s and HfO₂'s on silicon 0.9 to 2.3 eV too high. Nine of the alloy channels weren't compared, SiGe among them. The channel's gap, which the barrier for electrons subtracts, is unchecked, as are the density, the permittivity and the bonds.", "properties": {}}, "caveats": ["The potential feels no long-range field, and it sets where the ions near the interface end up, and so the interface's dipole. Melting eight pairs again in r²SCAN moved their mean barriers by up to 0.7 eV, and the standard errors leave that out.", "A stack has a gap if r²SCAN gives it over 0.3 eV at its one k-point. The others are averaged in, and the mean is unsound if they are the majority.", "By our own rule, a cell is partly crystallised if its cations' strongest Bragg peak is over half a perfect crystal's. Glassy ones have 0.15 to 0.4 of it, and some lie between.", "The hybrid's gaps of these glasses can miss those of real films by about 2 eV either way. Silica's is 9.9 eV against a measured 8.9 (Afanas'ev and Stesmans, 2000)."], "against_photoemission": "This very pair wasn't compared. In the check's HfO₂ on Si, the insulator's conduction edge over the channel's valence edge is 0.65 eV below the median of 3 series of measurements (whose values span 0.1 eV), and the barrier for holes is 1.12 eV above the median of 6 series of measurements (whose values span 0.6 eV). In the check's Hf₀.₉Si₀.₁O₂ on Si, the insulator's conduction edge over the channel's valence edge is 0.25 eV below one group's measured value, and the barrier for holes is 0.63 eV above one group's measured value. This design may miss by another amount.", "this_stack": {"electron_barrier_ev": 2.211, "hole_barrier_ev": 3.105, "r2scan_gap_at_one_k_point_ev": 0.992}, "mean_of_all_stacks": {"electron_barrier_ev": 1.893, "hole_barrier_ev": 3.417, "percent_with_a_gap": 90.0}, "partly_crystallised": false, "strongest_bragg_peak_of_the_cations": 0.224, "mean_atom_of_the_channel_faces": {"bonds_to_insulator_anions": 1.938, "bonds_to_insulator_cations": 0.0, "bonds_along_the_face": 0.0, "share_with_under_four_bonds": 0.062}, "largest_force_left_ev_angstrom": 0.051, "quench_ps": 13.8, "structure_from_learned_potential": {"lattice_angstrom": [[10.99, 0.0, 0.0], [0.0, 10.99, 0.0], [0.0, 0.0, 32.084]], "sites_fractional": [["Si", 0.9535, 0.9547, 0.4331], ["Si", 0.2239, 0.2621, 0.4455], ["Si", 0.0092, 0.5328, 0.4178], ["Si", 0.3136, 0.791, 0.4319], ["Si", 0.4946, 0.0114, 0.4208], ["Si", 0.6959, 0.214, 0.4334], ["Si", 0.5519, 0.5563, 0.431], ["Si", 0.752, 0.7544, 0.4166], ["Ge", 0.116, 0.3659, 0.3899], ["Si", 0.3574, 0.146, 0.3911], ["Ge", 0.1275, 0.8718, 0.3932], ["Si", 0.3946, 0.6392, 0.3869], ["Ge", 0.6154, 0.3756, 0.3905], ["Si", 0.8626, 0.1199, 0.393], ["Ge", 0.6196, 0.8831, 0.3803], ["Si", 0.871, 0.6293, 0.3761], ["Si", 0.9905, 0.2428, 0.3457], ["Ge", 0.2465, 0.0054, 0.346], ["Si", 0.0104, 0.7552, 0.342], ["Ge", 0.2539, 0.5037, 0.3464], ["Si", 0.4913, 0.2533, 0.3447], ["Ge", 0.755, 0.0063, 0.3413], ["Si", 0.5016, 0.7525, 0.3393], ["Ge", 0.7436, 0.4902, 0.3413], ["Si", 0.1236, 0.1264, 0.2997], ["Si", 0.3764, 0.3736, 0.2997], ["Si", 0.1236, 0.6264, 0.2997], ["Si", 0.3764, 0.8736, 0.2997], ["Si", 0.6236, 0.1264, 0.2997], ["Si", 0.8764, 0.3736, 0.2997], ["Si", 0.6236, 0.6264, 0.2997], ["Si", 0.8764, 0.8736, 0.2997], ["Si", 0.9986, 0.0014, 0.2578], ["Si", 0.2514, 0.2486, 0.2578], ["Si", 0.9986, 0.5014, 0.2578], ["Si", 0.2514, 0.7486, 0.2578], ["Si", 0.4986, 0.0014, 0.2578], ["Si", 0.7514, 0.2486, 0.2578], ["Si", 0.4986, 0.5014, 0.2578], ["Si", 0.7514, 0.7486, 0.2578], ["Ge", 0.1236, 0.3736, 0.215], ["Si", 0.3764, 0.1264, 0.215], ["Ge", 0.1236, 0.8736, 0.215], ["Si", 0.3764, 0.6264, 0.215], ["Ge", 0.6236, 0.3736, 0.215], ["Si", 0.8764, 0.1264, 0.215], ["Ge", 0.6236, 0.8736, 0.215], ["Si", 0.8764, 0.6264, 0.215], ["Si", 0.9986, 0.2486, 0.1713], ["Ge", 0.2514, 0.0014, 0.1713], ["Si", 0.9986, 0.7486, 0.1713], ["Ge", 0.2514, 0.5014, 0.1713], ["Si", 0.4986, 0.2486, 0.1713], ["Ge", 0.7514, 0.0014, 0.1713], ["Si", 0.4986, 0.7486, 0.1713], ["Ge", 0.7514, 0.5014, 0.1713], ["Si", 0.1236, 0.1264, 0.1285], ["Si", 0.3764, 0.3736, 0.1285], ["Si", 0.1236, 0.6264, 0.1285], ["Si", 0.3764, 0.8736, 0.1285], ["Si", 0.6236, 0.1264, 0.1285], ["Si", 0.8764, 0.3736, 0.1285], ["Si", 0.6236, 0.6264, 0.1285], ["Si", 0.8764, 0.8736, 0.1285], ["Si", 0.9993, 0.0005, 0.0851], ["Si", 0.2568, 0.2443, 0.0852], ["Si", 0.0098, 0.4916, 0.0872], ["Si", 0.2541, 0.7478, 0.0876], ["Si", 0.5051, 0.9951, 0.0861], ["Si", 0.7552, 0.2456, 0.0873], ["Si", 0.5023, 0.498, 0.0858], ["Si", 0.753, 0.7479, 0.0859], ["Ge", 0.1326, 0.3641, 0.0407], ["Si", 0.3871, 0.1227, 0.0436], ["Ge", 0.1319, 0.8741, 0.044], ["Si", 0.3829, 0.63, 0.0449], ["Ge", 0.6272, 0.364, 0.0438], ["Si", 0.8759, 0.1268, 0.0421], ["Ge", 0.6249, 0.866, 0.0407], ["Si", 0.89, 0.624, 0.0484], ["Si", 0.9887, 0.2584, 0.9983], ["Ge", 0.2823, 0.9778, 0.9997], ["Si", 0.0253, 0.7282, 0.0046], ["Ge", 0.2449, 0.5219, 0.9998], ["Si", 0.5186, 0.2277, 0.9986], ["Ge", 0.7291, 0.0181, 0.9972], ["Si", 0.4867, 0.7566, 0.9967], ["Ge", 0.7875, 0.4775, 0.006], ["O", 0.9421, 0.7417, 0.5574], ["O", 0.6796, 0.6687, 0.8653], ["O", 0.6327, 0.6458, 0.7163], ["La", 0.7947, 0.5489, 0.7474], ["O", 0.7996, 0.9274, 0.6177], ["La", 0.9894, 0.975, 0.9269], ["O", 0.1925, 0.6145, 0.681], ["O", 0.4406, 0.5633, 0.8754], ["O", 0.6207, 0.3813, 0.5589], ["O", 0.8945, 0.1438, 0.8904], ["Hf", 0.8164, 0.7604, 0.8375], ["O", 0.1715, 0.569, 0.5332], ["O", 0.7461, 0.918, 0.853], ["O", 0.955, 0.7312, 0.8787], ["O", 0.8753, 0.1429, 0.7293], ["O", 0.0603, 0.9556, 0.5597], ["O", 0.8526, 0.5032, 0.525], ["La", 0.5528, 0.4867, 0.9366], ["O", 0.4919, 0.7106, 0.6398], ["Hf", 0.7783, 0.3416, 0.5315], ["La", 0.0743, 0.2308, 0.7479], ["O", 0.4133, 0.959, 0.7499], ["Hf", 0.7466, 0.2217, 0.7612], ["Hf", 0.1572, 0.0143, 0.6744], ["O", 0.6099, 0.9325, 0.6717], ["O", 0.4601, 0.2574, 0.8022], ["O", 0.9031, 0.3742, 0.9841], ["O", 0.3905, 0.5194, 0.5515], ["Hf", 0.5012, 0.5721, 0.6841], ["Hf", 0.5015, 0.077, 0.6436], ["O", 0.1477, 0.1838, 0.4788], ["O", 0.1218, 0.4617, 0.7607], ["O", 0.3987, 0.482, 0.6286], ["O", 0.1853, 0.3873, 0.6324], ["O", 0.3305, 0.9529, 0.6595], ["La", 0.9513, 0.57, 0.9248], ["O", 0.2854, 0.3802, 0.4671], ["O", 0.1651, 0.1273, 0.882], ["O", 0.9926, 0.8485, 0.8091], ["O", 0.4112, 0.2135, 0.6182], ["O", 0.3166, 0.7754, 0.8551], ["Hf", 0.0356, 0.2518, 0.8928], ["O", 0.6803, 0.6535, 0.5857], ["O", 0.9725, 0.6838, 0.7238], ["O", 0.5114, 0.7922, 0.8063], ["O", 0.6154, 0.1299, 0.9789], ["O", 0.2763, 0.9867, 0.8252], ["Hf", 0.8258, 0.0565, 0.6682], ["Hf", 0.7547, 0.3447, 0.6585], ["O", 0.1171, 0.4109, 0.9184], ["O", 0.2863, 0.7202, 0.4761], ["La", 0.6617, 0.068, 0.886], ["O", 0.6757, 0.1682, 0.6514], ["O", 0.1876, 0.1947, 0.683], ["Hf", 0.1162, 0.7635, 0.8451], ["O", 0.7913, 0.774, 0.7743], ["O", 0.707, 0.3508, 0.7186], ["O", 0.0651, 0.6083, 0.4545], ["Hf", 0.3328, 0.3157, 0.6611], ["O", 0.4903, 0.8943, 0.8968], ["O", 0.5968, 0.1021, 0.4442], ["La", 0.0789, 0.7647, 0.5065], ["Hf", 0.2663, 0.572, 0.7449], ["O", 0.6518, 0.4507, 0.7982], ["Hf", 0.2992, 0.7655, 0.6572], ["O", 0.8311, 0.9185, 0.7096], ["O", 0.0362, 0.1876, 0.9576], ["O", 0.5365, 0.6899, 0.9563], ["O", 0.7284, 0.2898, 0.4745], ["O", 0.9213, 0.4055, 0.8721], ["O", 0.3814, 0.5296, 0.7895], ["Hf", 0.3154, 0.9625, 0.8909], ["O", 0.2408, 0.0103, 0.9488], ["O", 0.8915, 0.3524, 0.7842], ["O", 0.1138, 0.6192, 0.9847], ["Hf", 0.7609, 0.3758, 0.8415], ["La", 0.6233, 0.8629, 0.7412], ["Hf", 0.341, 0.8476, 0.7928], ["Hf", 0.4833, 0.4257, 0.8256], ["O", 0.3324, 0.3568, 0.8624], ["O", 0.6656, 0.653, 0.4403], ["O", 0.9071, 0.2332, 0.6537], ["O", 0.491, 0.5366, 0.4755], ["O", 0.9965, 0.0252, 0.6442], ["O", 0.2591, 0.1758, 0.7727], ["O", 0.1045, 0.2936, 0.8303], ["Hf", 0.9571, 0.8477, 0.7474], ["O", 0.8536, 0.8396, 0.4419], ["O", 0.0867, 0.2311, 0.5729], ["O", 0.536, 0.9569, 0.596], ["O", 0.4392, 0.1862, 0.6955], ["O", 0.1349, 0.5754, 0.8541], ["O", 0.8902, 0.5797, 0.8138], ["Hf", 0.3157, 0.5385, 0.4949], ["O", 0.7774, 0.9816, 0.9468], ["O", 0.6243, 0.4723, 0.6457], ["O", 0.0349, 0.5291, 0.6051], ["O", 0.3766, 0.4464, 0.7084], ["Hf", 0.2596, 0.4923, 0.8925], ["O", 0.1407, 0.8765, 0.8907], ["Hf", 0.5467, 0.5151, 0.5878], ["O", 0.3197, 0.5251, 0.9504], ["Hf", 0.0155, 0.3309, 0.6155], ["O", 0.7588, 0.5349, 0.955], ["O", 0.3825, 0.7, 0.7132], ["O", 0.2641, 0.704, 0.6013], ["Hf", 0.0266, 0.4584, 0.8153], ["O", 0.0038, 0.9771, 0.4797], ["O", 0.3845, 0.8573, 0.9859], ["Hf", 0.6328, 0.8313, 0.6199], ["Hf", 0.0118, 0.6098, 0.6684], ["O", 0.8972, 0.7077, 0.6344], ["O", 0.7328, 0.2076, 0.8246], ["O", 0.4617, 0.3134, 0.9644], ["Hf", 0.9747, 0.8677, 0.6077], ["O", 0.0907, 0.9752, 0.7291], ["O", 0.8399, 0.3948, 0.5978], ["O", 0.6201, 0.0943, 0.7536], ["O", 0.8798, 0.1896, 0.5324], ["Hf", 0.2358, 0.5342, 0.5916], ["Hf", 0.283, 0.1883, 0.8373], ["Hf", 0.0392, 0.1154, 0.527], ["O", 0.4115, 0.1123, 0.8746], ["O", 0.2052, 0.7289, 0.7799], ["Hf", 0.8619, 0.5907, 0.5793], ["O", 0.9575, 0.7806, 0.9645], ["Hf", 0.4374, 0.1386, 0.7539], ["Hf", 0.5106, 0.7393, 0.8664], ["O", 0.1173, 0.831, 0.6513], ["O", 0.4048, 0.9071, 0.4442], ["O", 0.9019, 0.4685, 0.6792], ["O", 0.6137, 0.377, 0.8763]]}, "structure_after_r2scan": {"lattice_angstrom": [[10.99, 0.0, 0.0], [0.0, 10.99, 0.0], [0.0, 0.0, 32.084]], "sites_fractional": [["Si", 0.9513, 0.9541, 0.4325], ["Si", 0.2188, 0.2635, 0.4442], ["Si", 0.006, 0.5371, 0.4171], ["Si", 0.3099, 0.7923, 0.4312], ["Si", 0.4908, 0.0122, 0.4198], ["Si", 0.6927, 0.2131, 0.4323], ["Si", 0.5479, 0.5578, 0.4303], ["Si", 0.7491, 0.7554, 0.4159], ["Ge", 0.1112, 0.3675, 0.3897], ["Si", 0.354, 0.1478, 0.3912], ["Ge", 0.1249, 0.8723, 0.3931], ["Si", 0.3928, 0.6415, 0.3865], ["Ge", 0.6129, 0.3766, 0.3906], ["Si", 0.8609, 0.1195, 0.3934], ["Ge", 0.6163, 0.8839, 0.38], ["Si", 0.8682, 0.6318, 0.3752], ["Si", 0.9891, 0.2421, 0.3452], ["Ge", 0.2465, 0.0054, 0.3457], ["Si", 0.0104, 0.7553, 0.3414], ["Ge", 0.253, 0.5035, 0.3464], ["Si", 0.4901, 0.2534, 0.3446], ["Ge", 0.7545, 0.0058, 0.341], ["Si", 0.5013, 0.7521, 0.3387], ["Ge", 0.7427, 0.4894, 0.3412], ["Si", 0.1236, 0.1264, 0.2997], ["Si", 0.3764, 0.3736, 0.2997], ["Si", 0.1236, 0.6264, 0.2997], ["Si", 0.3764, 0.8736, 0.2997], ["Si", 0.6236, 0.1264, 0.2997], ["Si", 0.8764, 0.3736, 0.2997], ["Si", 0.6236, 0.6264, 0.2997], ["Si", 0.8764, 0.8736, 0.2997], ["Si", 0.9986, 0.0014, 0.2578], ["Si", 0.2514, 0.2486, 0.2578], ["Si", 0.9986, 0.5014, 0.2578], ["Si", 0.2514, 0.7486, 0.2578], ["Si", 0.4986, 0.0014, 0.2578], ["Si", 0.7514, 0.2486, 0.2578], ["Si", 0.4986, 0.5014, 0.2578], ["Si", 0.7514, 0.7486, 0.2578], ["Ge", 0.1236, 0.3736, 0.215], ["Si", 0.3764, 0.1264, 0.215], ["Ge", 0.1236, 0.8736, 0.215], ["Si", 0.3764, 0.6264, 0.215], ["Ge", 0.6236, 0.3736, 0.215], ["Si", 0.8764, 0.1264, 0.215], ["Ge", 0.6236, 0.8736, 0.215], ["Si", 0.8764, 0.6264, 0.215], ["Si", 0.9986, 0.2486, 0.1713], ["Ge", 0.2514, 0.0014, 0.1713], ["Si", 0.9986, 0.7486, 0.1713], ["Ge", 0.2514, 0.5014, 0.1713], ["Si", 0.4986, 0.2486, 0.1713], ["Ge", 0.7514, 0.0014, 0.1713], ["Si", 0.4986, 0.7486, 0.1713], ["Ge", 0.7514, 0.5014, 0.1713], ["Si", 0.1236, 0.1264, 0.1285], ["Si", 0.3764, 0.3736, 0.1285], ["Si", 0.1236, 0.6264, 0.1285], ["Si", 0.3764, 0.8736, 0.1285], ["Si", 0.6236, 0.1264, 0.1285], ["Si", 0.8764, 0.3736, 0.1285], ["Si", 0.6236, 0.6264, 0.1285], ["Si", 0.8764, 0.8736, 0.1285], ["Si", 0.9987, 0.0005, 0.0855], ["Si", 0.2555, 0.2451, 0.0855], ["Si", 0.009, 0.4921, 0.0873], ["Si", 0.2543, 0.7479, 0.0872], ["Si", 0.5044, 0.9936, 0.0855], ["Si", 0.7536, 0.2466, 0.0875], ["Si", 0.5006, 0.4996, 0.0859], ["Si", 0.7512, 0.7489, 0.0858], ["Ge", 0.1312, 0.3647, 0.0403], ["Si", 0.3839, 0.1224, 0.0436], ["Ge", 0.1275, 0.8725, 0.0442], ["Si", 0.3831, 0.6308, 0.0434], ["Ge", 0.6236, 0.3652, 0.0445], ["Si", 0.8748, 0.1268, 0.0427], ["Ge", 0.6234, 0.8636, 0.0387], ["Si", 0.8869, 0.6239, 0.0487], ["Si", 0.9834, 0.2619, 0.9992], ["Ge", 0.2761, 0.9781, 0.0009], ["Si", 0.0215, 0.7259, 0.0046], ["Ge", 0.241, 0.5228, 0.0006], ["Si", 0.5171, 0.228, 0.9995], ["Ge", 0.7275, 0.0198, 0.998], ["Si", 0.4812, 0.7589, 0.9933], ["Ge", 0.7811, 0.4786, 0.0074], ["O", 0.9332, 0.7386, 0.5561], ["O", 0.6702, 0.6643, 0.8678], ["O", 0.6217, 0.6411, 0.7142], ["La", 0.7839, 0.5425, 0.7451], ["O", 0.784, 0.9219, 0.6169], ["La", 0.988, 0.9762, 0.9304], ["O", 0.1802, 0.6165, 0.6817], ["O", 0.4298, 0.5625, 0.8752], ["O", 0.6122, 0.377, 0.5591], ["O", 0.8908, 0.1353, 0.8909], ["Hf", 0.8035, 0.7536, 0.8378], ["O", 0.165, 0.5666, 0.5315], ["O", 0.7354, 0.9122, 0.852], ["O", 0.9453, 0.7237, 0.8776], ["O", 0.8604, 0.1369, 0.7296], ["O", 0.0477, 0.9562, 0.5599], ["O", 0.8424, 0.4991, 0.5237], ["La", 0.5444, 0.4835, 0.9358], ["O", 0.4778, 0.7033, 0.6379], ["Hf", 0.7695, 0.3381, 0.531], ["La", 0.0583, 0.2264, 0.7483], ["O", 0.4042, 0.9503, 0.7514], ["Hf", 0.7337, 0.2201, 0.7613], ["Hf", 0.1404, 0.0096, 0.6737], ["O", 0.5942, 0.9262, 0.6712], ["O", 0.4447, 0.255, 0.802], ["O", 0.8954, 0.3758, 0.9848], ["O", 0.3826, 0.5161, 0.5504], ["Hf", 0.488, 0.5668, 0.6831], ["Hf", 0.4807, 0.0688, 0.6433], ["O", 0.1433, 0.1866, 0.4786], ["O", 0.11, 0.4634, 0.7612], ["O", 0.3878, 0.4722, 0.6273], ["O", 0.1712, 0.3881, 0.634], ["O", 0.317, 0.9502, 0.6594], ["La", 0.94, 0.567, 0.9259], ["O", 0.2832, 0.3806, 0.4658], ["O", 0.1584, 0.13, 0.883], ["O", 0.9803, 0.8384, 0.8075], ["O", 0.3921, 0.2059, 0.6182], ["O", 0.3082, 0.7765, 0.8588], ["Hf", 0.0261, 0.2507, 0.8931], ["O", 0.67, 0.6498, 0.5845], ["O", 0.959, 0.6804, 0.7216], ["O", 0.5058, 0.7878, 0.8101], ["O", 0.6149, 0.131, 0.9797], ["O", 0.2763, 0.9889, 0.826], ["Hf", 0.8069, 0.0504, 0.668], ["Hf", 0.7384, 0.3359, 0.6563], ["O", 0.1068, 0.4131, 0.918], ["O", 0.2829, 0.7213, 0.4754], ["La", 0.6616, 0.0668, 0.8865], ["O", 0.657, 0.1628, 0.6505], ["O", 0.1672, 0.1915, 0.6817], ["Hf", 0.105, 0.7636, 0.845], ["O", 0.7788, 0.7641, 0.7742], ["O", 0.6985, 0.3449, 0.7165], ["O", 0.0639, 0.6143, 0.4531], ["Hf", 0.3177, 0.3108, 0.6613], ["O", 0.4834, 0.904, 0.8975], ["O", 0.5944, 0.1006, 0.4432], ["La", 0.0757, 0.7659, 0.5067], ["Hf", 0.2548, 0.5721, 0.7451], ["O", 0.6367, 0.4425, 0.7942], ["Hf", 0.2875, 0.7615, 0.6565], ["O", 0.8124, 0.9135, 0.7099], ["O", 0.0282, 0.1926, 0.9578], ["O", 0.5207, 0.6973, 0.9499], ["O", 0.72, 0.2887, 0.4739], ["O", 0.9103, 0.3998, 0.8727], ["O", 0.373, 0.5281, 0.7881], ["Hf", 0.3068, 0.9686, 0.8923], ["O", 0.2246, 0.006, 0.9503], ["O", 0.8829, 0.3481, 0.7822], ["O", 0.1112, 0.6184, 0.9844], ["Hf", 0.7519, 0.3854, 0.8393], ["La", 0.6091, 0.8546, 0.7415], ["Hf", 0.3373, 0.8434, 0.7966], ["Hf", 0.4719, 0.4243, 0.8251], ["O", 0.3187, 0.3596, 0.8613], ["O", 0.6635, 0.6527, 0.4393], ["O", 0.8885, 0.2243, 0.6522], ["O", 0.4874, 0.5383, 0.4751], ["O", 0.9781, 0.0177, 0.645], ["O", 0.2446, 0.1702, 0.7723], ["O", 0.0918, 0.2911, 0.8295], ["Hf", 0.9403, 0.8416, 0.7464], ["O", 0.8493, 0.8413, 0.4414], ["O", 0.0763, 0.2298, 0.5741], ["O", 0.5188, 0.9503, 0.5957], ["O", 0.4205, 0.1785, 0.696], ["O", 0.125, 0.5739, 0.853], ["O", 0.8642, 0.5618, 0.8153], ["Hf", 0.3113, 0.5383, 0.4937], ["O", 0.7729, 0.9798, 0.9477], ["O", 0.6128, 0.4683, 0.6448], ["O", 0.0244, 0.5254, 0.6032], ["O", 0.3626, 0.443, 0.7075], ["Hf", 0.2503, 0.4941, 0.8925], ["O", 0.127, 0.8859, 0.8875], ["Hf", 0.5369, 0.5116, 0.5869], ["O", 0.3135, 0.5193, 0.9508], ["Hf", 0.003, 0.3271, 0.6171], ["O", 0.746, 0.5344, 0.9567], ["O", 0.3734, 0.6962, 0.7118], ["O", 0.2529, 0.6951, 0.601], ["Hf", 0.0171, 0.4555, 0.8157], ["O", 0.0032, 0.9762, 0.4791], ["O", 0.3805, 0.8624, 0.9846], ["Hf", 0.6177, 0.8265, 0.6192], ["Hf", 0.0018, 0.6031, 0.6666], ["O", 0.8868, 0.7023, 0.6331], ["O", 0.726, 0.2122, 0.825], ["O", 0.4599, 0.31, 0.9641], ["Hf", 0.9604, 0.8645, 0.6068], ["O", 0.0753, 0.9677, 0.7279], ["O", 0.8305, 0.3904, 0.5969], ["O", 0.6065, 0.0929, 0.7537], ["O", 0.8745, 0.1876, 0.5303], ["Hf", 0.2262, 0.5269, 0.5899], ["Hf", 0.2729, 0.1894, 0.8371], ["Hf", 0.0339, 0.1159, 0.5267], ["O", 0.399, 0.1189, 0.8765], ["O", 0.2008, 0.7272, 0.7813], ["Hf", 0.8517, 0.5876, 0.5776], ["O", 0.9536, 0.7758, 0.964], ["Hf", 0.4231, 0.1311, 0.7544], ["Hf", 0.5027, 0.7406, 0.8721], ["O", 0.1071, 0.8294, 0.6481], ["O", 0.4019, 0.9079, 0.4433], ["O", 0.8973, 0.4589, 0.6772], ["O", 0.6051, 0.3836, 0.8745]]}, "definitions": "The barrier for holes is the channel's valence edge less the insulator's, and that for electrons is the insulator's conduction edge less the channel's. By our own rule, the glass's valence edge passes over one filled level for every 20 anions, which in oxides usually puts it 0.2 to 0.7 eV under the highest, and with nitrogen can put it further. Its conduction edge passes over up to as many empty levels that are spread over fewer than ten atoms.", "run_times": ["r²SCAN and HSE06 on the channel's crystal in our DFT code (8 atoms): 120 s on 16 vCPUs (Intel Xeon).", "melt, quench and vibrations of the glass with PET-MAD, 6 runs (87 atoms): 775 to 842 s each on 4 vCPUs (Intel Xeon).", "r²SCAN relaxation of the glass in our DFT code, 6 runs (87 atoms): 113 to 552 s each on 16 vCPUs (AMD EPYC, Intel Xeon).", "levels of the glass in our DFT code, once with HSE06 and twice with dielectric-dependent PBE0, 6 runs (87 atoms): 281 to 565 s each on 16 vCPUs (AMD EPYC).", "melt and quench of the insulator on the channel with PET-MAD, 10 runs (220 atoms): 665 to 1,392 s each on 16 vCPUs (AMD EPYC, Intel Xeon).", "r²SCAN relaxation of the stack in our DFT code, 10 runs (220 atoms): 301 to 466 s each on 16 vCPUs (AMD EPYC, Intel Xeon)."]}